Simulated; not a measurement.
{"material": "amorphous In₅₉Zn₄₁ oxide", "family": "amorphous oxide semiconductors", "design": {"base": "In", "second": "Zn", "second_percent": 41, "third": null, "third_percent": 0, "fourth": null, "fourth_percent": 0}, "nominal_atomic_percent": {"In": 25.71, "O": 56.43, "Zn": 17.86}, "method": "One cell of this glass, which learned potentials quenched from the melt and DFT then relaxed. One cell's values scatter about the glass's. Springs kept the hot anions from pairing. So fast a quench leaves more disorder than a real glass has, and the composition may really crystallise or unmix. VASP then calculated the cells in r²SCAN+rVV10 at one k-point, without spin. A cell counts as relaxed if no force is over 0.15 eV/Å. A learned potential proposes how the ions follow a strain or a field, and directions in which it slides are pinned. That can leave one cell's modulus a fifth too high. The moduli are Voigt's averages, an upper bound. Neighbours are counted within 1.32 times the cation's usual distance to its three nearest anions, and their means are over the cations. The mean bond length averages each kind of bond's median. The formation energy is from the elements' crystals and molecules, whose runs had their own cutoff and k-meshes, with no correction. The electrons' responses are plain r²SCAN's. ε∞ is from our DFT code, by perturbation theory on a 3×3×3 mesh, with the cells as VASP had relaxed them. The ions' part of κ is VASP's, with Born charges from a finite field at one k-point. The spectrum is VASP's, of independent electrons on a 3×3×3 mesh, with the empty bands raised by HSE06's shift. Tauc's line is fitted where α is 30,000 to 200,000 per cm, and no gap is given where it ends well below the cells' lowest transitions. The index is at 633 nm, from our DFT code's ε∞, with that spectrum's dispersion.", "check_against_measurements": {"summary": "Against measurements on dense films and bulk glasses of oxides and oxynitrides, this method's mean error, and its root-mean-square error in a change, were: density 1% low and 5% (45 cases); Young's modulus 18% low and 21% (29 cases); index 1% high and 3% (34 cases); dielectric constant κ 3% low and 37% (76 cases); Tauc gap 13% low and 23% (31 cases, and 1 with no value). Over amorphous materials of all sorts, they were 1% high and 2% for 50 bond lengths, and 1% high and 13% for 53 coordination numbers. No formation energy or thermal conductivity was compared. Those cases had ε∞ from VASP's finite field at one k-point, so the index and κ with our DFT code's ε∞ haven't been compared with measurements.", "properties": {"density": {"bar": "met", "least_change_taken_as_resolved": "12%"}, "Young's modulus": {"bar": "missed, with an error in a change of 21% (23% among films), against a bar of 11% and 64% for predicting no change", "least_change_taken_as_resolved": "26%"}, "refractive index": {"bar": "missed, with an error in a change of 4.1% among films, against a bar of 3.5% and 19% for predicting no change", "least_change_taken_as_resolved": "7%"}, "dielectric constant κ": {"bar": "missed, with an error in a change of 37% (45% among films), against a bar of 15% and 90% for predicting no change", "least_change_taken_as_resolved": "57%"}, "mean bond length": {"bar": "missed, with an error in a change of 2.7% among films, against a bar of 2% and 22% for predicting no change", "least_change_taken_as_resolved": "4%"}, "mean coordination number": {"bar": "missed, with an error in a change of 13% (15% among films), against a bar of 10% and 69% for predicting no change", "least_change_taken_as_resolved": "17%"}}}, "atoms_in_the_cell": {"In": 26, "O": 57, "Zn": 18}, "density_g_per_cm3": 6.371, "youngs_modulus_gpa": 91.215, "mean_coordination": 5.045, "mean_bond_length_angstrom": 2.099, "formation_energy_ev_per_atom": -1.666, "static_dielectric_constant": 14.715, "refractive_index": 2.231, "bulk_modulus_gpa": 89.318, "shear_modulus_gpa": 34.297, "electronic_dielectric_constant": 4.539, "hse06_gap_between_levels_at_gamma_ev": 1.994, "failures": [], "structure_from_the_learned_potential": {"cubic_cell_side_angstrom": 11.009, "positions_angstrom": {"In": [[5.086, 6.814, 0.126], [0.008, 3.771, 1.905], [9.448, 9.179, 7.2], [5.84, 5.968, 4.052], [0.805, 3.499, 7.133], [6.449, 9.555, 5.988], [1.913, 4.709, 10.83], [7.654, 2.669, 1.723], [1.16, 7.277, 6.888], [1.88, 5.189, 4.289], [7.918, 5.806, 1.595], [0.884, 9.112, 4.148], [0.401, 7.206, 1.659], [3.728, 4.276, 8.24], [7.014, 6.59, 8.106], [10.402, 1.854, 4.23], [6.135, 9.386, 9.401], [3.28, 10.102, 8.154], [9.347, 4.942, 4.631], [6.992, 1.969, 4.797], [8.966, 3.653, 9.957], [6.08, 1.372, 7.989], [4.196, 0.157, 3.546], [10.394, 10.788, 1.778], [4.486, 3.52, 2.308], [2.663, 9.733, 0.425]], "O": [[2.75, 3.285, 1.121], [8.762, 3.062, 5.375], [7.092, 3.168, 8.713], [9.914, 3.428, 8.077], [3.29, 7.741, 0.397], [0.315, 1.673, 2.229], [6.114, 10.945, 4.34], [3.113, 8.45, 6.956], [6.376, 3.497, 3.385], [1.903, 3.524, 9.001], [4.449, 2.285, 9.157], [4.241, 4.981, 10.312], [7.915, 6.337, 3.727], [8.406, 9.201, 5.301], [6.731, 8.207, 0.045], [5.304, 5.354, 7.301], [0.868, 6.596, 10.672], [4.015, 4.889, 3.976], [10.546, 10.751, 3.937], [2.025, 7.152, 4.906], [9.758, 10.063, 10.917], [8.583, 5.745, 9.217], [1.744, 9.225, 9.425], [7.951, 5.569, 6.428], [0.051, 1.741, 6.2], [5.468, 7.735, 5.216], [2.209, 0.771, 7.758], [5.267, 10.424, 7.466], [7.479, 8.649, 7.815], [0.029, 5.4, 6.215], [1.395, 5.435, 2.164], [10.663, 7.425, 3.642], [10.376, 7.464, 8.073], [6.816, 0.312, 9.763], [0.24, 3.839, 4.067], [9.974, 10.961, 8.292], [5.794, 5.97, 1.918], [9.414, 7.048, 0.806], [7.384, 4.316, 0.257], [3.644, 2.113, 3.721], [2.479, 6.185, 8.222], [0.394, 9.282, 6.256], [5.286, 7.461, 9.006], [3.669, 0.218, 1.546], [2.615, 4.042, 6.254], [8.681, 9.449, 2.388], [7.661, 0.795, 6.594], [10.829, 4.147, 10.926], [1.557, 0.588, 10.766], [8.921, 1.912, 0.191], [5.658, 2.331, 0.913], [4.279, 10.29, 10.056], [9.06, 4.229, 2.512], [5.595, 2.688, 6.244], [2.873, 9.816, 4.282], [1.006, 9.266, 1.825], [8.448, 1.371, 3.24]], "Zn": [[2.491, 1.709, 9.453], [10.098, 6.736, 9.942], [0.287, 10.46, 9.694], [2.325, 7.404, 9.717], [9.194, 1.876, 7.088], [6.858, 4.044, 6.959], [4.005, 3.179, 5.264], [0.692, 0.08, 6.87], [5.765, 3.583, 10.29], [8.714, 0.455, 9.973], [9.614, 5.461, 7.536], [2.121, 1.51, 1.45], [8.32, 10.577, 3.893], [8.413, 8.77, 0.631], [3.637, 8.255, 5.051], [8.862, 8.028, 3.763], [4.192, 6.965, 7.456], [5.009, 0.833, 10.957]]}}, "structure_relaxed_by_dft": {"cubic_cell_side_angstrom": 10.976, "positions_angstrom": {"In": [[5.056, 6.769, 0.125], [0.02, 3.761, 1.896], [9.413, 9.169, 7.185], [5.817, 5.931, 4.065], [0.807, 3.481, 7.112], [6.431, 9.523, 5.978], [1.911, 4.701, 10.771], [7.632, 2.669, 1.723], [1.158, 7.262, 6.879], [1.866, 5.186, 4.288], [7.872, 5.793, 1.586], [0.872, 9.071, 4.129], [0.399, 7.176, 1.649], [3.731, 4.248, 8.194], [6.99, 6.568, 8.07], [10.363, 1.851, 4.216], [6.109, 9.347, 9.392], [3.27, 10.077, 8.131], [9.324, 4.944, 4.62], [6.965, 1.964, 4.786], [8.946, 3.636, 9.922], [6.058, 1.363, 7.966], [4.188, 0.166, 3.536], [10.356, 10.768, 1.765], [4.481, 3.571, 2.28], [2.643, 9.705, 0.429]], "O": [[2.741, 3.288, 1.103], [8.714, 3.067, 5.379], [7.093, 3.143, 8.678], [9.895, 3.417, 8.052], [3.273, 7.718, 0.411], [0.323, 1.668, 2.226], [6.101, 10.909, 4.322], [3.098, 8.432, 6.931], [6.359, 3.512, 3.403], [1.9, 3.507, 8.969], [4.44, 2.274, 9.13], [4.229, 4.955, 10.267], [7.864, 6.322, 3.702], [8.376, 9.159, 5.29], [6.687, 8.166, 0.085], [5.305, 5.332, 7.252], [0.869, 6.578, 10.631], [3.99, 4.885, 3.984], [10.513, 10.715, 3.93], [2.016, 7.155, 4.884], [9.729, 10.021, 10.874], [8.542, 5.723, 9.194], [1.733, 9.2, 9.384], [7.952, 5.58, 6.393], [0.055, 1.734, 6.171], [5.457, 7.707, 5.214], [2.22, 0.791, 7.716], [5.249, 10.394, 7.442], [7.46, 8.628, 7.818], [0.046, 5.395, 6.193], [1.402, 5.421, 2.168], [10.619, 7.363, 3.639], [10.336, 7.449, 8.053], [6.782, 0.309, 9.752], [0.239, 3.827, 4.064], [9.924, 10.961, 8.265], [5.721, 5.882, 1.913], [9.381, 7.017, 0.807], [7.363, 4.294, 0.251], [3.632, 2.122, 3.673], [2.48, 6.153, 8.19], [0.381, 9.252, 6.239], [5.262, 7.432, 8.981], [3.675, 0.204, 1.539], [2.611, 4.026, 6.235], [8.655, 9.428, 2.376], [7.637, 0.763, 6.571], [10.797, 4.13, 10.881], [1.542, 0.582, 10.752], [8.915, 1.896, 0.211], [5.644, 2.325, 0.934], [4.258, 10.253, 10.029], [9.038, 4.225, 2.503], [5.573, 2.67, 6.237], [2.851, 9.807, 4.268], [0.99, 9.234, 1.822], [8.423, 1.377, 3.23]], "Zn": [[2.476, 1.701, 9.444], [10.063, 6.724, 9.911], [0.28, 10.44, 9.653], [2.334, 7.384, 9.675], [9.174, 1.849, 7.081], [6.89, 4.021, 6.914], [3.993, 3.166, 5.234], [0.717, 0.08, 6.815], [5.752, 3.558, 10.251], [8.684, 0.459, 9.938], [9.6, 5.459, 7.525], [2.144, 1.512, 1.481], [8.278, 10.548, 3.884], [8.386, 8.742, 0.622], [3.633, 8.241, 5.02], [8.826, 8.001, 3.749], [4.186, 6.946, 7.411], [5.007, 0.823, 10.941]]}}, "run_times": ["melt and quench on the learned potential PET-MAD-S 1.6, 6 runs (101 atoms): 1,981 to 3,466 s each on 16 vCPUs (AMD EPYC, Intel Xeon).", "r²SCAN response to a field in our DFT code, 4 runs (101 atoms): 31 to 36 s each on one H100."]}